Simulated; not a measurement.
{"molecule": "YCl3(OMe2)", "what": "The cross section and rate for the ionisation of trichloro(dimethyl ether)yttrium by electrons, with its polarisability, in the gas", "formula": "C2H6Cl3OY", "ligands": {"OMe2": "dimethyl ether"}, "about": "Each species is calculated as one molecule in vacuum, in its lowest form found. Molecules are chosen to fill series, and some have never been made.", "series": ["The ions of MCl3(OMe2), in the gas", "The ions of YCl3L (L neutral), in the gas"], "method": {"structure": "The lowest form found of the neutral, a singlet, from starts that the learned potential OrbMol-v2 proposed. It was relaxed in ωB97X-D3(BJ), in PySCF.", "cross_section": "The binary-encounter-Bethe (BEB) model of Kim and Rudd (Phys. Rev. A 50, 3954), a formula with no fitted constant, on the binding and kinetic energies of Hartree–Fock orbitals from PySCF 2.15.1. Those are in def2-TZVP. The level with the largest share (95%) of the orbital that ωB97X-D3(BJ)'s ion lacks is moved to ωB97M-V's vertical ionisation energy, as is any that lies above that, and the others keep Hartree–Fock's energies, which are often too deep. The rates depend strongly on those levels, so they're rougher than the peak. It's the total over all the ions that a collision gives, but leaves out excitation followed by autoionisation. Orbitals of like energies are listed together. Atoms beyond Ne have that basis uncontracted, and SBKJC core potentials, after Huo and Kim (Chem. Phys. Lett. 319, 576). Ionisation from those cores is left out.", "on_G₀W₀'s_levels": "The same sum, on ωB97X-D3(BJ)'s orbitals in that basis, with their binding energies from PySCF's G₀W₀ (density-fitted, by analytic continuation), and with no level moved. Each estimates a band of the photoelectron spectrum, without spin–orbit coupling, though beyond about 20 eV a real band often breaks up into satellites. Levels that DFT puts deeper than 40 eV only keep DFT's energies, and are marked so. A level's make-up is Löwdin's, in the free atoms' orbitals.", "dipole_and_polarisability": "ωB97M-V without its VV10 term, in PySCF, with all electrons in x2c-TZVPPall and diffuse functions. The polarisability is the electronic part alone, from the dipole in small static fields."}, "checks_against_measurements": ["On 1 measured peak cross section of a transition metal's compound, BEB on Hartree–Fock's levels is off by 0.30 Å² (2.0%), but that is too few to judge. BEB on G₀W₀'s levels is off by 9.7%.", "The rates, and the cross sections away from the peak, aren't checked.", "On 23 measured first photoelectron bands of transition metals' compounds (mostly closed shells), G₀W₀ is off by a mean of 0.25 eV (2.6%) and at most 0.7 eV, which passes the limit of 5% that was set beforehand. Their deeper levels aren't checked.", "On 16 measured polarisabilities (of hydrides, halides, three metallocenes and OsO4), ωB97M-V is off by a mean of 0.31 Å³ (3.6%), which passes the limit of 6% that was set beforehand, as do its trends. It had no case like this one, so this counts as unchecked."], "vertical_ionisation_energy_eV": {"ωB97M-V": 10.92, "PBE0-D3(BJ)": 10.31, "r²SCAN-D4": 10.0, "B2GP-PLYP-D3(BJ)": 10.69, "CCSD(T)": 11.01}, "Hartree–Fock_orbitals_[binding_eV,kinetic_eV,electrons]": [[11.8, 22.7, 2, "moved to the ionisation energy"], [12.1, 22.3, 10], [12.7, 24.2, 4], [13.2, 23.1, 2], [14.1, 50.3, 2], [15.7, 43.7, 2], [16.2, 32.9, 2], [16.7, 28.3, 2], [19.3, 43.8, 2], [20.0, 38.8, 4], [25.6, 42.5, 2], [27.9, 16.8, 4], [28.2, 40.6, 2], [28.3, 14.7, 2], [36.3, 39.2, 2], [36.7, 34.6, 4], [40.0, 65.9, 2], [61.7, 24.4, 2], [308.4, 436.0, 4], [562.1, 794.4, 2]], "BEB_cross_section_Å²": {"12 eV": 0.141, "15 eV": 2.58, "20 eV": 7.04, "30 eV": 13.3, "50 eV": 18.5, "70 eV": 19.6, "100 eV": 19.1, "200 eV": 15.2, "500 eV": 8.87, "1000 eV": 5.37}, "its_peak": {"eV": 74, "Å²": 19.7}, "BEB_rate_coefficient_for_Maxwellian_electrons_m³_per_s": {"kT = 2 eV": {"value": 3.3e-16, "with_the_methods'_highest_and_lowest_ionisation_energies": [3.2e-16, 3.9e-16]}, "kT = 3 eV": {"value": 3.3e-15, "with_the_methods'_highest_and_lowest_ionisation_energies": [3.3e-15, 3.6e-15]}, "kT = 5 eV": {"value": 2.4e-14, "with_the_methods'_highest_and_lowest_ionisation_energies": [2.4e-14, 2.5e-14]}, "kT = 10 eV": {"value": 1.3e-13, "with_the_methods'_highest_and_lowest_ionisation_energies": [1.3e-13, 1.4e-13]}}, "on_G₀W₀'s_levels": {"G₀W₀_levels_[binding_eV,kinetic_eV,electrons,make-up]": [[11.2, 23.2, 4, "98% Cl 3p"], [11.4, 22.7, 8, "93% Cl 3p"], [11.9, 24.2, 4, "84% Cl 3p"], [12.3, 23.3, 2, "88% Cl 3p"], [12.7, 53.2, 2, "58% O 2p, 23% H 1s"], [14.6, 46.5, 2, "38% O 2p, 30% C 2p"], [15.4, 33.0, 2, "55% C 2p, 35% H 1s"], [15.9, 28.9, 2, "60% C 2p, 36% H 1s"], [18.1, 44.8, 2, "39% C 2p, 36% O 2p"], [18.3, 36.9, 4, "42% C 2p, 34% O 2p"], [23.1, 43.7, 2, "35% C 2s, 35% H 1s"], [23.5, 16.5, 4, "91% Cl 3s"], [23.7, 14.8, 2, "86% Cl 3s"], [25.3, 42.4, 2, "46% C 2s, 27% H 1s"], [32.9, 47.1, 2, "71% Y 4p"], [33.1, 34.9, 4, "96% Y 4p"], [34.6, 58.1, 2, "46% O 2s, 27% Y 4p"], [54.7, 24.5, 2, "98% Y 4s", "DFT's"], [282.3, 435.6, 4, "99% C 1s", "DFT's"], [525.7, 793.8, 2, "100% O 1s", "DFT's"]], "BEB_cross_section_Å²": {"12 eV": 0.488, "15 eV": 3.61, "20 eV": 8.66, "30 eV": 15.6, "50 eV": 21.2, "70 eV": 22.2, "100 eV": 21.4, "200 eV": 16.8, "500 eV": 9.74, "1000 eV": 5.87}, "its_peak": {"eV": 72, "Å²": 22.2}, "BEB_rate_coefficient_for_Maxwellian_electrons_m³_per_s": {"kT = 2 eV": 4.8e-16, "kT = 3 eV": 4.4e-15, "kT = 5 eV": 3e-14, "kT = 10 eV": 1.6e-13}, "agreement": "Its first level, at 11.08 eV, is 1% above ωB97M-V's vertical ionisation energy without its spin–orbit shift. Its peak is 13% above that on Hartree–Fock's levels, and its rate at kT = 3 eV is 34% above theirs."}, "in_ωB97M-V": {"dipole_moment_D": 5.88, "mean_polarisability_Å³": 16.3}, "atoms_in_ωB97X-D3(BJ)_Å": "Y 0.000 0.000 0.000; Cl -1.017 0.521 -2.178; Cl -0.824 1.275 1.937; Cl 1.013 -2.197 0.449; C 1.745 2.641 -0.530; O 1.895 1.273 -0.114; C 2.885 1.085 0.911; H 0.975 2.658 -1.314; H 2.701 3.003 -0.939; H 1.430 3.258 0.326; H 3.866 1.415 0.535; H 2.915 0.011 1.138; H 2.603 1.657 1.810", "run_times": ["ωB97X-D3(BJ) relaxations of a neutral species, with its vibrations, and its single points in four functionals and with spin–orbit coupling, and its ions at that structure, its Hartree–Fock orbitals and its dipole in small fields, in PySCF (13 atoms): 987 s on 8 vCPUs (AMD EPYC).", "ωB97X-D3(BJ) single points of a neutral and its cation, with the neutral's Hartree–Fock orbitals and G0W0 levels, in PySCF (13 atoms): 177 s on 8 vCPUs (AMD EPYC)."]}